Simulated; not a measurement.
{"material": "RuAl on Ga₂AsP(001)", "family": "semiconductors under one contact", "design": {"semiconductor": "Ga2AsP", "face": "(001)", "contact": "RuAl"}, "name": "RuAl on Ga₂AsP(001)", "semiconductor": "Ga2AsP", "semiconductor_face": "(001)", "contact": "RuAl", "contact_structure": "CsCl type", "contact_space_group": "Pm-3m", "spin": "none, so any magnetic order is left out", "terminating_element": null, "segregated_element": null, "method": "Periodic cells of alternating semiconductor and contact, each with two interfaces and its own orientation of the contact, which takes the strain. The learned potential PET-MAD chose each cell's endings and arrangement. Our DFT code then relaxed all but the semiconductor's middle in r²SCAN (PAW, 480 eV). A barrier joins r²SCAN's Fermi level to the bulk's HSE06 band edges through the electrostatic potential in that middle, with spin–orbit coupling in the valence edge. It and the interface energy are means of the cell's two interfaces. The interface energy is against the bulk semiconductor and the strained contact, whose strain energy is the learned potential's, at the chemical potentials given, which are in the middle of any range that is left free, and against the pure element for any added atoms. That with no reservoir has each cell at the potentials that favour it least, of those that the two crystals allow with the difference between the two mixed elements held as given. A relaxation has settled once its forces are under 0.12 eV/Å and the next step promises under 0.03 eV, or once they are under 0.35 eV/Å and two steps have gained under 0.03 eV.", "check_against_measurements": {"summary": "The calculated electron barriers were compared with 84 published values, for cleanly laid metals and a few silicides on 16 semiconductors, and their difference between two semiconductors under one contact was 0.42 eV off (root mean square), or 0.38 eV without two partly finished cases. Diamond, SiC, GaN and ZnO were then set aside, as their barriers had been 0.6 to 1.2 eV off in separate checks of changing the contact, and on the other eleven it was 0.30 eV off, against 0.58 eV for predicting none, with barriers that were 0.16 eV too low on average, and nearly 0.4 eV on ZnS, ZnTe and CdTe. The difference between two contacts on one III–V crystal was worse than predicting none, and so was that between two nitrides or other such compounds on Si or Ge. On Ge, counting a later comparison, six of the seven contacts that were calculated under 0.35 eV measure 0.49 to 0.60. The ordered alloys, InAs, GaSb, AlSb, AlP, BP, BAs, BeTe, CdSe, the polar faces of CdS, compound contacts on any of these but Si and Ge, hole barriers, interface energies and the effect of changing the face are unchecked.", "properties": {"electron barrier": {"bar": "missed, with an error in a change of 0.42 eV, against a bar of 0.40 and 1.50 for predicting no change, once two partly finished cases are counted", "least_change_taken_as_resolved": "0.45 eV"}}, "failed": {"a barrier's change between two contacts on one III–V crystal": "an error in a change of 0.22 eV, against a bar of 0.40 and 0.17 for predicting no change", "a barrier's change between two nitrides or other such compounds on Si or Ge": "an error in a change of 0.36 eV, against a bar of 0.40 and 0.26 for predicting no change"}}, "notes": ["arsenic's chemical potential is against its layers as r²SCAN relaxed them, which lie much further apart than in grey arsenic", "every interface is clean and at 0 K; the search lets the outer 3 to 4 Å of each crystal mix, which for a reactive metal can take up most or all of the contact, as that may be only 11 Å thick", "the search is short and can miss the lowest arrangement, and the barriers have no image lowering or band bending", "the k-mesh is shifted to leave out the zone's centre, so states at a band's very edge aren't sampled; a negative barrier means that the Fermi level lies in the band, and its size is rough", "VASP supplied the band edges' small steps from the k-mesh to the true extrema, and the spin–orbit shift", "the two mixed elements' chemical potentials differ as the energies of formation of GaAs and GaP do, or as nearly as the contact allows", "Ga₂AsP is an ordered crystal, which stands for the alloy with equal parts"], "caution": "Some of these results are doubtful; see the notes after them.", "electron_barrier_eV": 1.24, "hole_barrier_eV": 0.57, "hse06_band_gap_eV": 1.81, "interface_energy_J_per_m2": 1.03, "interface_energy_with_no_reservoir_J_per_m2": 1.34, "values_are": "means over the cells", "cells_without_a_result": 0, "barrier_standard_error_eV": 0.1, "barrier_standard_error_is": "from the 0.14 eV by which such a contact's cells usually scatter", "chemical_potentials_against_the_elements_eV": {"Ga": -0.44, "As": -0.44, "P": -0.59, "Ru": -0.71, "Al": -0.71}, "cells": [{"contact_face": "(100)", "contact_strains_percent": [-1.8, -1.8], "area_angstrom2": 77.2, "formula": "Al46As25Ga45P25Ru45", "electron_barrier_eV": 1.31, "hole_barrier_eV": 0.5, "interface_energy_J_per_m2": 1.07, "rough_electron_barriers_at_the_semiconductors_upper_and_lower_faces_from_the_field_in_its_middle_eV": [1.25, 1.37], "k_mesh": [4, 4, 1], "largest_force_eV_per_angstrom": 0.088, "relaxation_settled": true, "thickest_mixed_layer_angstrom": 0.5, "contact_atoms": 91, "contact_atoms_over_3.6_angstrom_from_the_semiconductors": 64, "structure_from_the_learned_potential": {"lattice_angstrom": [[-7.861, 3.931, 0.0], [-3.93, -7.861, 0.0], [2.423, -0.576, 42.013]], "species": ["Ru", "Ru", "Ru", "Ru", "Ru", "Ru", "Ru", "Ru", "Ru", "Al", "Al", "Al", "Al", "Al", "Al", "Al", "Al", "Al", "Ru", "Ru", "Ru", "Ru", "Ru", "Ru", "Ru", "Ru", "Ru", "P", "P", "P", "P", "P", "Ga", "Ga", "Al", "Ga", "Ga", "Ga", "As", "As", "As", "As", "As", "Ga", "Ga", "Ga", "Ga", "Ga", "P", "P", "P", "P", "P", "Ga", "Ga", "Ga", "Ga", "Ga", "As", "As", "As", "As", "As", "Ga", "Ga", "Ga", "Ga", "Ga", "P", "P", "P", "P", "P", "Ga", "Ga", "Ga", "Ga", "Ga", "As", "As", "As", "As", "As", "Ga", "Ga", "Ga", "Ga", "Ga", "P", "P", "P", "P", "P", "Ga", "Ga", "Ga", "Ga", "Ga", "As", "As", "As", "As", "As", "Ga", "Ga", "Ga", "Ga", "Ga", "P", "P", "P", "P", "P", "Ga", "Ga", "Ga", "Ga", "Ga", "As", "As", "As", "As", "As", "Al", "Al", "Al", "Al", "Al", "Al", "Al", "Al", "Al", "Ru", "Ru", "Ru", "Ru", "Ru", "Ru", "Ru", "Ru", "Ru", "Al", "Al", "Al", "Al", "Al", "Al", "Al", "Al", "Al", "Ru", "Ru", "Ru", "Ru", "Ru", "Ru", "Ru", "Ru", "Ru", "Al", "Al", "Al", "Al", "Al", "Al", "Al", "Al", "Al", "Ru", "Ru", "Ru", "Ru", "Ru", "Ru", "Ru", "Ru", "Ru", "Al", "Al", "Al", "Al", "Al", "Al", "Al", "Al", "Al"], "cartesian_positions_angstrom": [[-3.063, -1.964, -16.772], [-4.368, 1.947, -16.766], [-8.304, 0.646, -16.77], [-7.008, 3.272, -16.764], [-4.375, -4.604, -16.751], [-6.993, -3.283, -16.743], [-9.622, -1.974, -16.745], [-5.681, -0.666, -16.744], [-1.756, 0.638, -16.743], [-6.337, 1.306, -15.35], [-2.419, -3.916, -15.342], [-8.97, -3.958, -15.334], [-5.008, -2.629, -15.31], [-6.333, -5.27, -15.302], [-1.106, -1.324, -15.281], [-7.649, -1.315, -15.268], [-3.715, -0.012, -15.259], [-3.744, -6.568, -15.253], [-8.287, 0.639, -13.696], [-6.972, 3.238, -13.676], [-3.054, -2.006, -13.66], [-4.394, 1.974, -13.671], [-6.99, -3.311, -13.645], [-9.643, -1.954, -13.638], [-4.385, -4.578, -13.612], [-5.661, -0.654, -13.587], [-1.797, 0.62, -13.559], [-9.035, -3.878, -12.59], [-6.357, 1.28, -12.573], [-5.047, -2.592, -12.562], [-2.324, -3.91, -12.548], [-6.342, -5.296, -12.547], [-7.689, -1.255, -12.125], [-3.751, -6.668, -12.122], [-0.986, -1.361, -12.083], [-3.653, -0.084, -11.889], [-3.802, -3.797, -10.705], [-7.705, -4.114, -10.691], [-8.016, 1.726, -9.85], [-7.754, -1.88, -9.746], [-3.932, -5.994, -9.737], [-3.976, 1.591, -9.752], [-3.834, -1.658, -9.67], [-6.022, 1.961, -8.443], [-9.8, -1.96, -8.329], [-5.968, -5.978, -8.307], [-5.806, -1.885, -8.277], [-1.893, -1.942, -8.254], [-9.817, -3.954, -7.005], [-1.972, -3.939, -6.944], [-5.892, -3.935, -7.005], [-5.92, 0.056, -6.938], [-1.948, -0.006, -6.892], [-7.861, -3.931, -5.61], [-7.861, 0.0, -5.61], [-3.93, -3.931, -5.61], [-3.93, 0.0, -5.61], [0.0, 0.0, -5.61], [-7.861, -1.965, -4.171], [-7.861, 1.965, -4.171], [-3.93, -1.965, -4.171], [-3.93, 1.965, -4.171], [-3.93, -5.896, -4.171], [-9.826, -1.965, -2.731], [-1.965, -1.965, -2.731], [-5.896, -1.965, -2.731], [-5.896, 1.965, -2.731], [-5.896, -5.896, -2.731], [-9.826, -3.931, -1.39], [-1.965, -3.931, -1.39], [-5.896, -3.931, -1.39], [-5.896, 0.0, -1.39], [-1.965, 0.0, -1.39], [-7.861, -3.931, -0.048], [-7.861, 0.0, -0.048], [-3.93, -3.931, -0.048], [-3.93, 0.0, -0.048], [0.0, 0.0, -0.048], [-7.861, -1.965, 1.39], [-7.861, 1.965, 1.39], [-3.93, -1.965, 1.39], [-3.93, 1.965, 1.39], [-3.93, -5.896, 1.39], [-9.826, -1.965, 2.83], [-1.965, -1.965, 2.83], [-5.896, -1.965, 2.83], [-5.896, 1.965, 2.83], [-5.896, -5.896, 2.83], [-9.826, -3.931, 4.172], [-1.965, -3.931, 4.172], [-5.896, -3.931, 4.172], [-5.896, 0.0, 4.172], [-1.965, 0.0, 4.172], [-7.861, -3.931, 5.513], [-7.861, 0.0, 5.513], [-3.93, -3.931, 5.513], [-3.93, 0.0, 5.513], [0.0, 0.0, 5.513], [-7.862, -1.945, 6.953], [-7.828, 1.951, 6.964], [-3.954, -1.956, 6.936], [-3.963, 1.954, 6.957], [-3.912, -5.902, 6.958], [-1.972, -2.017, 8.323], [-5.909, -5.906, 8.343], [-5.905, -1.859, 8.393], [-9.807, -1.976, 8.415], [-5.887, 1.937, 8.468], [-5.914, -3.87, 9.599], [-1.938, -0.066, 9.631], [-2.014, -3.93, 9.736], [-9.765, -3.938, 9.785], [-5.904, 0.014, 9.93], [-4.038, -3.887, 10.997], [-7.857, 3.881, 11.008], [-7.735, -3.888, 11.086], [-3.774, -0.13, 11.133], [-8.024, 0.04, 11.238], [-4.484, -5.909, 12.307], [-6.997, -5.883, 12.46], [-3.863, -2.1, 12.627], [-8.175, -2.033, 12.638], [-7.898, 2.098, 12.657], [-5.228, -1.898, 14.693], [-2.648, -3.134, 14.712], [-6.524, 2.041, 14.714], [-9.173, -3.134, 14.732], [-3.936, -5.832, 14.736], [-1.238, -0.655, 14.739], [-7.815, -0.638, 14.753], [-3.864, 0.794, 14.761], [-6.559, -4.598, 14.794], [-5.86, 0.067, 16.09], [-9.828, -1.198, 16.142], [-4.586, -3.861, 16.148], [-11.11, -3.854, 16.154], [-8.525, -5.14, 16.166], [-3.243, -1.211, 16.18], [-8.5, 1.344, 16.179], [-7.174, -2.58, 16.177], [-5.858, -6.519, 16.214], [-5.221, -1.886, 17.692], [-7.829, -0.6, 17.692], [-6.535, 2.026, 17.695], [-9.162, -3.184, 17.702], [-2.617, -3.198, 17.703], [-3.93, 0.741, 17.706], [-3.903, -5.821, 17.709], [-1.274, -0.606, 17.715], [-6.535, -4.532, 17.714], [-9.806, -1.235, 19.205], [-8.497, 1.372, 19.205], [-11.116, -3.863, 19.208], [-7.188, -2.553, 19.205], [-5.879, 0.069, 19.194], [-8.504, -5.166, 19.209], [-4.571, -3.858, 19.203], [-3.26, -1.238, 19.206], [-5.878, -6.486, 19.212], [-3.914, -5.824, 20.718], [-2.607, -3.205, 20.719], [-1.294, -0.589, 20.72], [-9.154, -3.201, 20.72], [-7.843, -0.589, 20.719], [-6.536, 2.032, 20.719], [-6.535, -4.518, 20.719], [-5.225, -1.896, 20.718], [-3.917, 0.726, 20.719], [-9.812, -1.241, 22.234], [-8.502, 1.378, 22.226], [-11.121, -3.86, 22.23], [-7.189, -2.552, 22.229], [-5.88, 0.067, 22.228], [-8.501, -5.17, 22.229], [-4.572, -3.861, 22.235], [-3.262, -1.242, 22.231], [-5.88, -6.482, 22.232], [-3.914, -5.826, 23.741], [-2.608, -3.208, 23.74], [-1.296, -0.586, 23.735], [-9.158, -3.205, 23.74], [-7.848, -0.588, 23.735], [-6.538, 2.035, 23.731], [-6.536, -4.514, 23.742], [-5.228, -1.9, 23.747], [-3.916, 0.725, 23.734]]}, "structure_relaxed_in_r2scan": {"lattice_angstrom": [[-7.861, 3.931, 0.0], [-3.93, -7.861, 0.0], [2.432, -0.588, 42.068]], "species": ["Ru", "Ru", "Ru", "Ru", "Ru", "Ru", "Ru", "Ru", "Ru", "Al", "Al", "Al", "Al", "Al", "Al", "Al", "Al", "Al", "Ru", "Ru", "Ru", "Ru", "Ru", "Ru", "Ru", "Ru", "Ru", "P", "P", "P", "P", "P", "Ga", "Ga", "Al", "Ga", "Ga", "Ga", "As", "As", "As", "As", "As", "Ga", "Ga", "Ga", "Ga", "Ga", "P", "P", "P", "P", "P", "Ga", "Ga", "Ga", "Ga", "Ga", "As", "As", "As", "As", "As", "Ga", "Ga", "Ga", "Ga", "Ga", "P", "P", "P", "P", "P", "Ga", "Ga", "Ga", "Ga", "Ga", "As", "As", "As", "As", "As", "Ga", "Ga", "Ga", "Ga", "Ga", "P", "P", "P", "P", "P", "Ga", "Ga", "Ga", "Ga", "Ga", "As", "As", "As", "As", "As", "Ga", "Ga", "Ga", "Ga", "Ga", "P", "P", "P", "P", "P", "Ga", "Ga", "Ga", "Ga", "Ga", "As", "As", "As", "As", "As", "Al", "Al", "Al", "Al", "Al", "Al", "Al", "Al", "Al", "Ru", "Ru", "Ru", "Ru", "Ru", "Ru", "Ru", "Ru", "Ru", "Al", "Al", "Al", "Al", "Al", "Al", "Al", "Al", "Al", "Ru", "Ru", "Ru", "Ru", "Ru", "Ru", "Ru", "Ru", "Ru", "Al", "Al", "Al", "Al", "Al", "Al", "Al", "Al", "Al", "Ru", "Ru", "Ru", "Ru", "Ru", "Ru", "Ru", "Ru", "Ru", "Al", "Al", "Al", "Al", "Al", "Al", "Al", "Al", "Al"], "cartesian_positions_angstrom": [[-3.062, -1.953, -16.785], [-4.37, 1.955, -16.774], [-8.308, 0.652, -16.788], [-7.011, 3.282, -16.775], [-4.382, -4.6, -16.76], [-6.996, -3.274, -16.754], [-9.625, -1.971, -16.762], [-5.685, -0.662, -16.768], [-1.757, 0.643, -16.758], [-6.348, 1.312, -15.332], [-2.421, -3.915, -15.332], [-8.976, -3.946, -15.323], [-5.005, -2.622, -15.311], [-6.336, -5.264, -15.288], [-1.102, -1.314, -15.26], [-7.654, -1.299, -15.27], [-3.717, -0.005, -15.25], [-3.746, -6.564, -15.24], [-8.304, 0.644, -13.682], [-6.964, 3.238, -13.648], [-3.057, -2.019, -13.659], [-4.396, 1.999, -13.66], [-6.99, -3.274, -13.658], [-9.647, -1.942, -13.618], [-4.396, -4.577, -13.601], [-5.649, -0.632, -13.593], [-1.814, 0.618, -13.533], [-9.01, -3.87, -12.591], [-6.362, 1.279, -12.544], [-5.046, -2.574, -12.588], [-2.34, -3.904, -12.515], [-6.347, -5.277, -12.551], [-7.687, -1.23, -12.109], [-3.749, -6.672, -12.112], [-0.999, -1.362, -12.094], [-3.665, -0.107, -11.86], [-3.77, -3.809, -10.653], [-7.713, -4.16, -10.664], [-7.986, 1.756, -9.876], [-7.753, -1.902, -9.756], [-3.931, -6.022, -9.741], [-3.966, 1.542, -9.711], [-3.86, -1.644, -9.666], [-6.02, 1.97, -8.411], [-9.795, -1.967, -8.322], [-5.951, -5.981, -8.279], [-5.823, -1.888, -8.253], [-1.886, -1.957, -8.256], [-9.815, -3.946, -6.994], [-1.972, -3.944, -6.95], [-5.89, -3.936, -6.994], [-5.925, 0.056, -6.935], [-1.942, -0.018, -6.893], [-7.861, -3.931, -5.61], [-7.861, 0.0, -5.61], [-3.93, -3.931, -5.61], [-3.93, 0.0, -5.61], [0.0, 0.0, -5.61], [-7.861, -1.965, -4.171], [-7.861, 1.965, -4.171], [-3.93, -1.965, -4.171], [-3.93, 1.965, -4.171], [-3.93, -5.896, -4.171], [-9.826, -1.965, -2.731], [-1.965, -1.965, -2.731], [-5.896, -1.965, -2.731], [-5.896, 1.965, -2.731], [-5.896, -5.896, -2.731], [-9.826, -3.931, -1.39], [-1.965, -3.931, -1.39], [-5.896, -3.931, -1.39], [-5.896, 0.0, -1.39], [-1.965, 0.0, -1.39], [-7.861, -3.931, -0.048], [-7.861, 0.0, -0.048], [-3.93, -3.931, -0.048], [-3.93, 0.0, -0.048], [0.0, 0.0, -0.048], [-7.861, -1.965, 1.39], [-7.861, 1.965, 1.39], [-3.93, -1.965, 1.39], [-3.93, 1.965, 1.39], [-3.93, -5.896, 1.39], [-9.826, -1.965, 2.83], [-1.965, -1.965, 2.83], [-5.896, -1.965, 2.83], [-5.896, 1.965, 2.83], [-5.896, -5.896, 2.83], [-9.826, -3.931, 4.172], [-1.965, -3.931, 4.172], [-5.896, -3.931, 4.172], [-5.896, 0.0, 4.172], [-1.965, 0.0, 4.172], [-7.861, -3.931, 5.513], [-7.861, 0.0, 5.513], [-3.93, -3.931, 5.513], [-3.93, 0.0, 5.513], [0.0, 0.0, 5.513], [-7.86, -1.944, 6.945], [-7.829, 1.954, 6.959], [-3.955, -1.953, 6.93], [-3.963, 1.955, 6.952], [-3.914, -5.901, 6.959], [-1.976, -2.008, 8.317], [-5.914, -5.905, 8.346], [-5.906, -1.854, 8.392], [-9.801, -1.976, 8.407], [-5.888, 1.94, 8.465], [-5.919, -3.868, 9.59], [-1.942, -0.057, 9.634], [-2.006, -3.922, 9.712], [-9.753, -3.935, 9.765], [-5.901, 0.02, 9.918], [-4.029, -3.889, 10.957], [-7.848, 3.895, 10.977], [-7.73, -3.862, 11.082], [-3.779, -0.134, 11.129], [-8.013, 0.076, 11.202], [-4.473, -5.9, 12.275], [-6.973, -5.858, 12.452], [-3.889, -2.122, 12.59], [-8.352, -1.993, 12.55], [-7.891, 2.121, 12.612], [-5.215, -1.914, 14.672], [-2.666, -3.135, 14.687], [-6.531, 2.035, 14.676], [-9.166, -3.134, 14.718], [-3.932, -5.834, 14.713], [-1.232, -0.677, 14.72], [-7.809, -0.683, 14.718], [-3.859, 0.789, 14.75], [-6.553, -4.608, 14.786], [-5.856, 0.062, 16.064], [-9.826, -1.194, 16.136], [-4.593, -3.87, 16.145], [-11.109, -3.862, 16.141], [-8.531, -5.141, 16.162], [-3.237, -1.207, 16.188], [-8.501, 1.314, 16.184], [-7.164, -2.598, 16.202], [-5.851, -6.544, 16.212], [-5.21, -1.889, 17.681], [-7.818, -0.617, 17.681], [-6.539, 2.015, 17.678], [-9.165, -3.178, 17.691], [-2.63, -3.199, 17.697], [-3.934, 0.744, 17.699], [-3.899, -5.825, 17.701], [-1.259, -0.625, 17.711], [-6.53, -4.557, 17.707], [-9.804, -1.237, 19.218], [-8.494, 1.359, 19.218], [-11.11, -3.869, 19.22], [-7.181, -2.562, 19.214], [-5.878, 0.064, 19.21], [-8.506, -5.171, 19.217], [-4.569, -3.865, 19.222], [-3.259, -1.24, 19.222], [-5.874, -6.497, 19.227], [-3.91, -5.831, 20.733], [-2.606, -3.208, 20.736], [-1.287, -0.598, 20.734], [-9.15, -3.204, 20.733], [-7.838, -0.599, 20.736], [-6.534, 2.027, 20.734], [-6.532, -4.528, 20.734], [-5.222, -1.901, 20.734], [-3.915, 0.725, 20.736], [-9.81, -1.246, 22.26], [-8.498, 1.372, 22.253], [-11.116, -3.865, 22.26], [-7.185, -2.56, 22.256], [-5.876, 0.061, 22.256], [-8.499, -5.173, 22.258], [-4.567, -3.867, 22.263], [-3.259, -1.245, 22.261], [-5.875, -6.488, 22.26], [-3.911, -5.832, 23.774], [-2.599, -3.215, 23.772], [-1.291, -0.589, 23.765], [-9.153, -3.208, 23.77], [-7.846, -0.594, 23.768], [-6.531, 2.029, 23.761], [-6.531, -4.522, 23.774], [-5.225, -1.906, 23.775], [-3.911, 0.724, 23.768]]}}, {"contact_face": "(100)", "contact_strains_percent": [4.2, 4.2], "area_angstrom2": 77.2, "formula": "Al41As25Ga45P25Ru40", "electron_barrier_eV": 1.17, "hole_barrier_eV": 0.64, "interface_energy_J_per_m2": 0.99, "rough_electron_barriers_at_the_semiconductors_upper_and_lower_faces_from_the_field_in_its_middle_eV": [1.05, 1.28], "k_mesh": [4, 4, 1], "largest_force_eV_per_angstrom": 0.078, "relaxation_settled": true, "thickest_mixed_layer_angstrom": 0.4, "contact_atoms": 81, "contact_atoms_over_3.6_angstrom_from_the_semiconductors": 55, "structure_from_the_learned_potential": {"lattice_angstrom": [[-7.861, 3.931, 0.0], [-3.93, -7.861, 0.0], [-2.206, -2.649, 41.322]], "species": ["Ru", "Ru", "Ru", "Ru", "Ru", "Ru", "Ru", "Ru", "Al", "Al", "Al", "Al", "Al", "Al", "Al", "Al", "Ru", "Ru", "Ru", "Ru", "Ru", "Ru", "Ru", "Ru", "P", "P", "P", "P", "P", "Al", "Ga", "Ga", "Ga", "Ga", "Ga", "As", "As", "As", "As", "As", "Ga", "Ga", "Ga", "Ga", "Ga", "P", "P", "P", "P", "P", "Ga", "Ga", "Ga", "Ga", "Ga", "As", "As", "As", "As", "As", "Ga", "Ga", "Ga", "Ga", "Ga", "P", "P", "P", "P", "P", "Ga", "Ga", "Ga", "Ga", "Ga", "As", "As", "As", "As", "As", "Ga", "Ga", "Ga", "Ga", "Ga", "P", "P", "P", "P", "P", "Ga", "Ga", "Ga", "Ga", "Ga", "As", "As", "As", "As", "As", "Ga", "Ga", "Ga", "Ga", "Ga", "P", "P", "P", "P", "P", "Ga", "Ga", "Ga", "Ga", "Ga", "As", "As", "As", "As", "As", "Al", "Al", "Al", "Al", "Al", "Al", "Al", "Al", "Ru", "Ru", "Ru", "Ru", "Ru", "Ru", "Ru", "Ru", "Al", "Al", "Al", "Al", "Al", "Al", "Al", "Al", "Ru", "Ru", "Ru", "Ru", "Ru", "Ru", "Ru", "Ru", "Al", "Al", "Al", "Al", "Al", "Al", "Al", "Al", "Ru", "Ru", "Ru", "Ru", "Ru", "Ru", "Ru", "Ru", "Al", "Al", "Al", "Al", "Al", "Al", "Al", "Al"], "cartesian_positions_angstrom": [[-8.115, -5.718, -16.725], [-9.102, -2.756, -16.72], [-3.203, -0.808, -16.715], [-5.156, -4.734, -16.71], [-2.219, -3.755, -16.705], [-6.148, -1.783, -16.707], [-7.139, 1.166, -16.699], [-4.18, -7.678, -16.691], [-7.147, -3.755, -15.43], [-5.166, 0.19, -15.419], [-6.141, -6.706, -15.395], [-10.083, -4.722, -15.393], [-1.247, -1.784, -15.386], [-4.17, -2.778, -15.352], [-8.12, -0.794, -15.348], [-3.192, -5.716, -15.341], [-4.204, 2.122, -13.728], [-5.263, -4.785, -13.722], [-6.131, -1.779, -13.713], [-9.083, -2.86, -13.718], [-3.184, -0.713, -13.702], [-2.171, -3.722, -13.677], [-7.082, 1.242, -13.671], [-0.266, 0.142, -13.584], [-7.045, -3.69, -12.76], [-5.273, 0.129, -12.714], [-1.299, -1.842, -12.688], [-6.129, -6.687, -12.623], [-10.011, -4.669, -12.593], [-3.249, -5.588, -12.344], [-4.173, -2.862, -12.305], [-8.152, -0.859, -12.279], [-3.744, 0.107, -10.948], [-7.818, 3.618, -10.887], [-8.164, -3.931, -10.773], [-3.858, -5.917, -9.869], [-3.898, -2.074, -9.87], [-7.953, -1.729, -9.832], [-7.817, 1.538, -9.719], [-3.987, 1.969, -9.472], [-5.891, -1.924, -8.439], [-1.904, -2.021, -8.351], [-9.857, -1.919, -8.315], [-5.807, -5.861, -8.298], [-6.034, 1.948, -8.162], [-9.829, -3.89, -6.943], [-1.988, -3.929, -6.93], [-5.877, -3.879, -6.997], [-5.894, -0.054, -6.925], [-1.952, -0.016, -6.996], [-7.861, -3.931, -5.61], [-7.861, 0.0, -5.61], [-3.93, -3.931, -5.61], [-3.93, 0.0, -5.61], [0.0, 0.0, -5.61], [-7.861, -1.965, -4.171], [-7.861, 1.965, -4.171], [-3.93, -1.965, -4.171], [-3.93, 1.965, -4.171], [-3.93, -5.896, -4.171], [-9.826, -1.965, -2.731], [-1.965, -1.965, -2.731], [-5.896, -1.965, -2.731], [-5.896, 1.965, -2.731], [-5.896, -5.896, -2.731], [-9.826, -3.931, -1.39], [-1.965, -3.931, -1.39], [-5.896, -3.931, -1.39], [-5.896, 0.0, -1.39], [-1.965, 0.0, -1.39], [-7.861, -3.931, -0.048], [-7.861, 0.0, -0.048], [-3.93, -3.931, -0.048], [-3.93, 0.0, -0.048], [0.0, 0.0, -0.048], [-7.861, -1.965, 1.39], [-7.861, 1.965, 1.39], [-3.93, -1.965, 1.39], [-3.93, 1.965, 1.39], [-3.93, -5.896, 1.39], [-9.826, -1.965, 2.83], [-1.965, -1.965, 2.83], [-5.896, -1.965, 2.83], [-5.896, 1.965, 2.83], [-5.896, -5.896, 2.83], [-9.826, -3.931, 4.172], [-1.965, -3.931, 4.172], [-5.896, -3.931, 4.172], [-5.896, 0.0, 4.172], [-1.965, 0.0, 4.172], [-7.861, -3.931, 5.513], [-7.861, 0.0, 5.513], [-3.93, -3.931, 5.513], [-3.93, 0.0, 5.513], [0.0, 0.0, 5.513], [-7.869, -1.965, 6.974], [-7.899, 1.97, 6.948], [-3.925, -1.967, 6.975], [-3.932, 1.965, 6.931], [-3.894, -5.902, 6.947], [-5.877, -5.968, 8.322], [-5.916, 2.041, 8.325], [-5.898, -1.962, 8.401], [-9.818, -1.93, 8.44], [-1.974, -1.999, 8.44], [-5.871, -4.048, 9.65], [-5.924, 0.118, 9.654], [-1.957, -0.03, 9.758], [-9.839, -3.899, 9.759], [-9.828, -0.0, 9.884], [-7.818, -3.997, 11.0], [-3.976, 0.068, 11.004], [-4.008, -4.048, 11.153], [-7.786, 0.118, 11.159], [-0.005, 0.002, 11.149], [-4.649, -1.941, 12.255], [-7.138, -1.989, 12.256], [-3.938, 1.969, 12.54], [-7.976, 2.094, 12.815], [-3.808, -6.025, 12.818], [-6.434, -5.42, 14.539], [-5.357, 1.481, 14.542], [-10.223, -3.336, 14.598], [-1.571, -0.604, 14.598], [-7.372, -2.405, 14.661], [-4.423, -1.532, 14.662], [-8.391, 0.42, 14.701], [-3.408, -4.356, 14.705], [-4.452, -6.404, 15.701], [-7.342, 2.462, 15.702], [-8.348, -4.397, 15.881], [-3.443, 0.456, 15.883], [-6.365, -0.465, 15.911], [-5.429, -3.474, 15.912], [-9.328, -1.458, 15.974], [-2.465, -2.483, 15.975], [-10.353, -3.466, 17.365], [-1.44, -0.474, 17.365], [-5.414, 1.495, 17.371], [-6.381, -5.435, 17.372], [-7.356, -2.457, 17.429], [-4.44, -1.484, 17.43], [-8.319, 0.517, 17.429], [-3.475, -4.458, 17.43], [-4.428, -6.404, 18.768], [-9.341, -1.485, 18.827], [-2.455, -2.458, 18.827], [-7.366, 2.46, 18.767], [-8.354, -4.429, 18.799], [-5.41, -3.454, 18.824], [-6.385, -0.49, 18.824], [-3.442, 0.485, 18.8], [-6.39, -5.42, 20.252], [-3.445, -4.436, 20.264], [-4.421, -1.481, 20.266], [-1.47, -0.495, 20.25], [-10.326, -3.449, 20.25], [-7.376, -2.465, 20.266], [-8.353, 0.493, 20.263], [-5.407, 1.477, 20.25], [-4.426, -6.398, 21.693], [-9.341, -1.482, 21.71], [-2.459, -2.465, 21.712], [-7.372, 2.452, 21.692], [-8.356, -4.432, 21.698], [-5.408, -3.451, 21.707], [-6.389, -0.498, 21.702], [-3.44, 0.483, 21.697], [-6.39, -5.418, 23.132], [-3.444, -4.434, 23.131], [-4.421, -1.483, 23.126], [-1.476, -0.498, 23.131], [-10.32, -3.447, 23.133], [-7.378, -2.468, 23.121], [-8.356, 0.485, 23.127], [-5.405, 1.469, 23.117]]}, "structure_relaxed_in_r2scan": {"lattice_angstrom": [[-7.861, 3.931, 0.0], [-3.93, -7.861, 0.0], [-2.203, -2.651, 41.281]], "species": ["Ru", "Ru", "Ru", "Ru", "Ru", "Ru", "Ru", "Ru", "Al", "Al", "Al", "Al", "Al", "Al", "Al", "Al", "Ru", "Ru", "Ru", "Ru", "Ru", "Ru", "Ru", "Ru", "P", "P", "P", "P", "P", "Al", "Ga", "Ga", "Ga", "Ga", "Ga", "As", "As", "As", "As", "As", "Ga", "Ga", "Ga", "Ga", "Ga", "P", "P", "P", "P", "P", "Ga", "Ga", "Ga", "Ga", "Ga", "As", "As", "As", "As", "As", "Ga", "Ga", "Ga", "Ga", "Ga", "P", "P", "P", "P", "P", "Ga", "Ga", "Ga", "Ga", "Ga", "As", "As", "As", "As", "As", "Ga", "Ga", "Ga", "Ga", "Ga", "P", "P", "P", "P", "P", "Ga", "Ga", "Ga", "Ga", "Ga", "As", "As", "As", "As", "As", "Ga", "Ga", "Ga", "Ga", "Ga", "P", "P", "P", "P", "P", "Ga", "Ga", "Ga", "Ga", "Ga", "As", "As", "As", "As", "As", "Al", "Al", "Al", "Al", "Al", "Al", "Al", "Al", "Ru", "Ru", "Ru", "Ru", "Ru", "Ru", "Ru", "Ru", "Al", "Al", "Al", "Al", "Al", "Al", "Al", "Al", "Ru", "Ru", "Ru", "Ru", "Ru", "Ru", "Ru", "Ru", "Al", "Al", "Al", "Al", "Al", "Al", "Al", "Al", "Ru", "Ru", "Ru", "Ru", "Ru", "Ru", "Ru", "Ru", "Al", "Al", "Al", "Al", "Al", "Al", "Al", "Al"], "cartesian_positions_angstrom": [[-8.116, -5.71, -16.706], [-9.104, -2.752, -16.704], [-3.207, -0.798, -16.698], [-5.163, -4.731, -16.697], [-2.227, -3.747, -16.689], [-6.147, -1.774, -16.7], [-7.136, 1.177, -16.682], [-4.186, -7.674, -16.662], [-7.147, -3.741, -15.422], [-5.166, 0.198, -15.402], [-6.15, -6.699, -15.386], [-10.079, -4.72, -15.376], [-1.25, -1.784, -15.374], [-4.18, -2.768, -15.353], [-8.118, -0.785, -15.347], [-3.194, -5.708, -15.334], [-4.203, 2.134, -13.681], [-5.276, -4.778, -13.704], [-6.13, -1.754, -13.695], [-9.084, -2.846, -13.719], [-3.174, -0.723, -13.682], [-2.19, -3.713, -13.682], [-7.084, 1.268, -13.623], [-0.267, 0.152, -13.566], [-7.048, -3.657, -12.756], [-5.253, 0.143, -12.696], [-1.304, -1.85, -12.67], [-6.138, -6.678, -12.648], [-10.019, -4.64, -12.569], [-3.226, -5.569, -12.35], [-4.198, -2.876, -12.303], [-8.157, -0.854, -12.272], [-3.769, 0.079, -10.908], [-7.858, 3.663, -10.883], [-8.148, -3.965, -10.768], [-3.874, -5.886, -9.88], [-3.896, -2.106, -9.874], [-7.946, -1.751, -9.835], [-7.826, 1.559, -9.742], [-3.973, 1.953, -9.449], [-5.896, -1.941, -8.429], [-1.902, -2.027, -8.342], [-9.859, -1.932, -8.318], [-5.801, -5.868, -8.272], [-6.042, 1.947, -8.157], [-9.828, -3.893, -6.939], [-1.983, -3.936, -6.93], [-5.878, -3.884, -6.982], [-5.895, -0.058, -6.93], [-1.952, -0.022, -6.988], [-7.861, -3.931, -5.61], [-7.861, 0.0, -5.61], [-3.93, -3.931, -5.61], [-3.93, 0.0, -5.61], [0.0, 0.0, -5.61], [-7.861, -1.965, -4.171], [-7.861, 1.965, -4.171], [-3.93, -1.965, -4.171], [-3.93, 1.965, -4.171], [-3.93, -5.896, -4.171], [-9.826, -1.965, -2.731], [-1.965, -1.965, -2.731], [-5.896, -1.965, -2.731], [-5.896, 1.965, -2.731], [-5.896, -5.896, -2.731], [-9.826, -3.931, -1.39], [-1.965, -3.931, -1.39], [-5.896, -3.931, -1.39], [-5.896, 0.0, -1.39], [-1.965, 0.0, -1.39], [-7.861, -3.931, -0.048], [-7.861, 0.0, -0.048], [-3.93, -3.931, -0.048], [-3.93, 0.0, -0.048], [0.0, 0.0, -0.048], [-7.861, -1.965, 1.39], [-7.861, 1.965, 1.39], [-3.93, -1.965, 1.39], [-3.93, 1.965, 1.39], [-3.93, -5.896, 1.39], [-9.826, -1.965, 2.83], [-1.965, -1.965, 2.83], [-5.896, -1.965, 2.83], [-5.896, 1.965, 2.83], [-5.896, -5.896, 2.83], [-9.826, -3.931, 4.172], [-1.965, -3.931, 4.172], [-5.896, -3.931, 4.172], [-5.896, 0.0, 4.172], [-1.965, 0.0, 4.172], [-7.861, -3.931, 5.513], [-7.861, 0.0, 5.513], [-3.93, -3.931, 5.513], [-3.93, 0.0, 5.513], [0.0, 0.0, 5.513], [-7.868, -1.965, 6.974], [-7.897, 1.968, 6.943], [-3.925, -1.966, 6.975], [-3.931, 1.965, 6.933], [-3.895, -5.9, 6.943], [-5.874, -5.977, 8.333], [-5.918, 2.045, 8.334], [-5.897, -1.966, 8.414], [-9.823, -1.931, 8.443], [-1.97, -2.002, 8.442], [-5.863, -4.051, 9.653], [-5.931, 0.118, 9.654], [-1.949, -0.04, 9.755], [-9.844, -3.894, 9.757], [-9.828, -0.001, 9.882], [-7.818, -4.007, 10.985], [-3.975, 0.072, 10.985], [-4.005, -4.034, 11.163], [-7.788, 0.1, 11.163], [-0.002, -0.003, 11.154], [-4.663, -1.933, 12.248], [-7.133, -2.003, 12.246], [-3.933, 1.962, 12.501], [-8.024, 2.116, 12.834], [-3.766, -6.054, 12.833], [-6.465, -5.443, 14.54], [-5.329, 1.503, 14.541], [-10.174, -3.351, 14.595], [-1.618, -0.588, 14.596], [-7.356, -2.4, 14.67], [-4.44, -1.534, 14.671], [-8.396, 0.4, 14.715], [-3.397, -4.339, 14.716], [-4.437, -6.404, 15.667], [-7.357, 2.466, 15.667], [-8.327, -4.388, 15.913], [-3.465, 0.45, 15.913], [-6.361, -0.453, 15.917], [-5.433, -3.485, 15.915], [-9.33, -1.46, 15.983], [-2.464, -2.477, 15.982], [-10.361, -3.464, 17.361], [-1.432, -0.475, 17.361], [-5.419, 1.506, 17.372], [-6.374, -5.447, 17.372], [-7.343, -2.439, 17.432], [-4.452, -1.501, 17.432], [-8.315, 0.519, 17.431], [-3.48, -4.459, 17.431], [-4.429, -6.4, 18.765], [-9.338, -1.482, 18.836], [-2.457, -2.46, 18.835], [-7.364, 2.459, 18.763], [-8.35, -4.421, 18.807], [-5.412, -3.458, 18.85], [-6.385, -0.483, 18.854], [-3.443, 0.48, 18.808], [-6.39, -5.427, 20.243], [-3.443, -4.444, 20.257], [-4.417, -1.481, 20.259], [-1.464, -0.495, 20.237], [-10.334, -3.447, 20.236], [-7.376, -2.463, 20.259], [-8.355, 0.502, 20.256], [-5.403, 1.486, 20.24], [-4.43, -6.4, 21.681], [-9.337, -1.477, 21.692], [-2.46, -2.467, 21.695], [-7.369, 2.455, 21.678], [-8.357, -4.424, 21.678], [-5.407, -3.447, 21.692], [-6.386, -0.496, 21.686], [-3.44, 0.483, 21.68], [-6.391, -5.416, 23.117], [-3.443, -4.436, 23.118], [-4.419, -1.481, 23.114], [-1.476, -0.499, 23.119], [-10.323, -3.44, 23.119], [-7.377, -2.463, 23.108], [-8.354, 0.489, 23.114], [-5.405, 1.473, 23.102]]}}], "notes_on_the_results": {"notes": ["in cells 1 and 2 the two interfaces together are rich in the semiconductor's anions, as the search could choose among a face's endings and add atoms; a real contact with fewer to draw on could have another barrier", "the search could add or remove atoms at the chemical potentials given, as if from a reservoir, and the interface energy includes what that gained; had the two crystals been their only source, with pure elements left over or the alloy's proportions shifted, the same cells would give 1.34 J/m², or less if those elements reacted in turn", "along (001) this ordered alloy is a stack of pure planes, and the search tried only three of each face's four endings, so which parent compound's layer meets the contact, and a surplus of up to a plane, may come from that limit or from only a slight preference"]}, "run_times": ["structure search with the learned potential PET-MAD, 6 runs (106 to 215 atoms): 473 to 782 s each on 16 vCPUs (AMD EPYC, Intel Xeon).", "r²SCAN relaxation in our DFT code, 2 runs (176 to 186 atoms): 218 to 350 s each on 16 vCPUs (AMD EPYC, Intel Xeon).", "r²SCAN single point in our DFT code (186 atoms): 768 s on 60 vCPUs (Intel Xeon).", "r²SCAN single point in our DFT code (176 atoms): 230 s on 60 vCPUs (Intel Xeon)."]}